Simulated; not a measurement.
{"formula": "Rb2LiGdBr6", "space_group": "Fm-3m", "property": "magnetic ground state among collinear orders", "method": {"name": "r²SCAN+rVV10", "program": "dft", "known_error": "On compounds whose moments are Gd's in our tests, it told rightly whether a magnet has a net moment or is an antiferromagnet in 74 of 88, and gave a net moment to 14 of the 68 antiferromagnets. Its competing phases and elements may have used any of our builds. Put on one zero, their energies agreed within 0.13 meV per atom in nine of ten, but about one magnetic run in fifty ended in another state."}, "notes": ["The moments are spins alone, and a site's is that within a sphere whose radius is about 0.4 of its atom's shortest bond.", "The gap of a halide in r²SCAN+rVV10 is typically 25 to 35% too narrow, by our tests."], "caution": "Some of these results are doubtful; see the notes after them.", "values": {"magnetic_order": "ferromagnetic", "kind_of_order_is_decided_in_this_method": false, "net_moment_μB_per_formula_unit": 7.0, "magnetisation_T": 0.25, "site_moments_μB": {"Gd": 6.96}, "list_of_orders": [{"order": "spins opposed in 2/3 of the Gd–Gd pairs at 7.71 Å", "energy_meV_per_magnetic_atom": -0.1}, {"order": "spins opposed in half of the Gd–Gd pairs at 7.71 Å", "energy_meV_per_magnetic_atom": -0.1}, {"order": "parallel spins", "energy_meV_per_magnetic_atom": 0}]}, "structure": {"cell": {"a": 10.906}, "sites": [["Rb", "8c", 0.25, 0.25, 0.25], ["Li", "4a", 0, 0, 0], ["Gd", "4b", 0.5, 0.5, 0.5], ["Br", "24e", 0.2446, 0, 0]], "relaxed_in": "r²SCAN+rVV10", "starting_structure": "a calculated one from the Open Quantum Materials Database"}, "ground_state": {"method": "r²SCAN+rVV10", "program": "dft", "energy_above_hull_meV_per_atom": 24}, "notes_on_the_results": {"notes": ["By their coarse meshes of k-points, the list's energies can be several meV off.", "The magnetic order is undecided, since the lowest states are too close to rank with confidence. One of them has opposed spins and no net moment, and the values are for another. The spins lie 7.7 Å or more apart and hardly couple, so they would be paramagnetic at all but the lowest temperatures.", "No state is clearly lower than this one, of those found from three collinear starts. The list's distances and energies, per Gd, are from rougher runs with fewer k-points, on the structure relaxed from parallel spins. With the full k-points, and relaxed only where that promised a gain, the best other state lies 0.1 meV per Gd lower. That is so slight that parallel spins are shown by convention."]}}